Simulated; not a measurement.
{"formula": "Ba2RhIrSn4", "space_group": "Amm2", "property": "orbital make-up of the electronic states", "method": {"name": "r²SCAN, with Löwdin's projections of the states", "program": "our DFT code", "known_error": "In our tests on 61 crystals, our DFT code and VASP agreed within 0.05 eV on a centre and 1 point on a share nine times in ten, but another choice of orbitals often changes a share by 10 to 60% of itself, and typically moves a centre by 0.1 eV, or by 0.3 for an early metal's d and 0.7 for a metal's p."}, "notes": ["Our DFT code projects the states on free atoms' orbitals, made orthogonal by Löwdin's method, and our own script averages over energy, so counts and shares are approximate.", "A shell's centre is the mean energy of the middle 80% of its filled states, over all its element's atoms, and its marks are the means around their 10% and 90% points. Its count includes its share of the bonds, so a formally empty shell has one too.", "Energies are from the Fermi level, and states are counted down to −12 eV, or −17 for Ba 5p, Sn 5s and Sn 5p. A shell may have gaps between its marks, so its centre is a mean and needn't be a level. Weight in a distant band can pull a mark far out, and the centre too.", "Densities of states are of both spins, and are converged to about 5%, except beside narrow peaks and in dips. Those at the Fermi level are averaged over about 0.1 eV, so beside a steep edge they take in its tail.", "The rest of the states lies in shells that aren't named, such as most elements' outer s, or in no orbital, as between the atoms. Most metals' empty p shells aren't projected on, so their neighbours' counts and shares take in part of that weight.", "The empty d shell of Ba is projected on for the shares, and not for the counts.", "The d shell of Ba is wide enough to take in part of the neighbours' states, so its weight at the Fermi level can be too high.", "These states are calculated without spin–orbit coupling, which would split Ba 5p, Ir 5d and Sn 5p."], "structure": {"cell": {"a": 7.699, "b": 4.391, "c": 12.701}, "sites": [["Ba", "2a", 0, 0, 0], ["Ba", "2b", 0.5, 0, 0.104], ["Rh", "2a", 0, 0, 0.2695], ["Ir", "2b", 0.5, 0, 0.8341], ["Sn", "4c", 0.1976, 0, 0.7188], ["Sn", "4c", 0.3012, 0, 0.3831]], "relaxed_in": "r²SCAN", "starting_structure": "a calculated one from the Open Quantum Materials Database"}, "values": {"filled_shells": {"Ba 5p": {"electrons_per_atom": 6.0, "centre_eV": -13.86, "lower_mark_eV": -14.1, "upper_mark_eV": -13.4}, "Rh 4d": {"electrons_per_atom": 8.6, "centre_eV": -2.21, "lower_mark_eV": -3.9, "upper_mark_eV": -1.0}, "Ir 5d": {"electrons_per_atom": 8.3, "centre_eV": -2.38, "lower_mark_eV": -4.3, "upper_mark_eV": -0.9}, "Sn 5s": {"electrons_per_atom": 1.5, "centre_eV": -7.34, "lower_mark_eV": -9.6, "upper_mark_eV": -2.7}, "Sn 5p": {"electrons_per_atom": 2.9, "centre_eV": -2.77, "lower_mark_eV": -6.8, "upper_mark_eV": -0.5}}, "states_at_the_fermi_level_per_eV_per_atom": 0.43, "mean_states_per_eV_per_atom_in_ranges_from_the_fermi_level": {"−1.5 to 0 eV": 0.69, "−0.3 to 0 eV": 0.46, "0 to 0.3 eV": 0.43, "0 to 1.5 eV": 0.37}, "shares_at_the_fermi_level_percent": {"Sn 5p": 40, "Ba 5d": 21, "Ir 5d": 14, "Rh 4d": 14, "Sn 5s": 5, "the rest": 6}, "states_at_the_fermi_level_per_eV_per_atom_of_its_element": {"Ba 5d": 0.36, "Rh 4d": 0.47, "Ir 5d": 0.5, "Sn 5s": 0.041, "Sn 5p": 0.35}}, "ground_state": {"method": "r²SCAN", "program": "our DFT code", "energy_above_hull_meV_per_atom": 2, "magnetic_order": "none"}, "notes_on_the_results": {"notes": ["Within 1.5 eV of the Fermi level the density of states, per eV and atom and averaged over about 0.1 eV, is highest (0.98) at −1.40 eV. Within 1.5 eV of the Fermi level it is lowest (0.29) at +0.90 eV."]}, "run_times": {"this_property": ["Our DFT code, r²SCAN single point with density of states, 2 runs (8 atoms, 405 k-points, 2,304-point k-mesh for the density of states): 73 to 86 s each on 16 vCPUs (AMD EPYC).", "Of these, the runs added for the analysis of the shells (methods run: r²SCAN) used 19 vCPU-minutes.", "Of these, the runs added for the analysis of the Fermi level (methods run: r²SCAN) used 23 vCPU-minutes.", "A calculation may also rest on runs that weren't added for it."]}}